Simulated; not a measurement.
{"formula": "LaCo4B", "space_group": "P6/mmm", "property": "magnetic ground state among collinear orders", "method": {"name": "r²SCAN", "program": "dft", "known_error": "On metals of V to Ni other than oxides and halides in our tests, it told rightly whether a magnet has a net moment or is an antiferromagnet in 82 of 96, made strong magnets' net moments 14% too large on average, and gave moments to 13 of 22 that have no magnetic order. Its competing phases and elements may have used one too. Put on one zero, their energies agreed within 0.13 meV per atom in nine of ten, but about one magnetic run in fifty ended in another state."}, "notes": ["The moments are spins alone, and a site's is that within a sphere whose radius is about 0.4 of its atom's shortest bond.", "A label such as La1 counts that element's sites, in the structure's order.", "Moments that are too large can reverse the polarisation's sign, as they do in iron.", "r²SCAN puts the magnetic metals Cr, Fe and Co too low in energy beside many of their compounds, so one that has been made can seem unstable, most of all where that element is among its competing phases.", "In our tests r²SCAN made most magnetic metals' net moments too large, a few by over half. A weak moment can be several times too large, and even a large one may not be real."], "caution": "Some of these results are doubtful; see the notes after them.", "values": {"magnetic_order": "ferromagnetic", "kind_of_order_is_decided_in_this_method": true, "net_moment_μB_per_formula_unit": 4.26, "magnetisation_T": 0.64, "site_moments_μB": {"La1": -0.2, "La2": -0.21, "Co1": 1.93, "Co2": [1.26, 1.0], "B": -0.08}, "spin_polarisation_at_fermi_level_percent": -42, "list_of_orders": [{"order": "parallel spins with another filling of the orbitals", "energy_meV_per_magnetic_atom": -7.0}, {"order": "parallel spins", "energy_meV_per_magnetic_atom": 0}, {"order": "spins opposed in none of the Co1–Co2 pairs at 2.45 Å, all of the Co2–Co2 pairs at 2.84 Å and none of the Co1–Co1 pairs at 2.98 Å", "energy_meV_per_magnetic_atom": 10.9}]}, "measured": ["Measured: saturation moment per atom 0.533 μB (CeCo4B type)."], "structure": {"cell": {"a": 5.16, "c": 6.766}, "sites": [["La", "1a", 0, 0, 0], ["La", "1b", 0, 0, 0.5], ["Co", "2c", "1/3", "2/3", 0], ["Co", "6i", 0.5, 0, 0.2888], ["B", "2d", "1/3", "2/3", 0.5]], "relaxed_in": "r²SCAN", "starting_structure": "a calculated one from the Materials Project"}, "ground_state": {"method": "r²SCAN", "program": "dft", "energy_above_hull_meV_per_atom": 96}, "notes_on_the_results": {"notes": ["By their coarse meshes of k-points, the list's energies can be several meV off.", "The polarisation is averaged over about 0.1 eV, and is negative since it favours the minority spin.", "This is the lowest state found from 15 collinear starts. The list's distances and energies, per Co, are from rougher runs with fewer k-points, on the structure to which parallel spins first relaxed. The lowest of them is this state. The list leaves out further states, from +15.1 up.", "Parallel spins gain 9.5 meV per Co by a distortion that changes the crystal's symmetry, to which an opposed start led. No other order was obtained there, so none is compared with it.", "A distortion to a lower symmetry strains the crystal by up to 1.4% and shifts atoms by up to 0.03 Å, which is averaged out in the structure that is given."]}}